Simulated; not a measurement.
{"formula": "As2TeSe2", "space_group": "R3m", "property": "band gap", "method": {"name": "HSE06, without phonons or spin–orbit coupling, but for the values that name the coupling", "program": "dft"}, "notes": ["HSE06's band edges were sought on its k-mesh, at points where the ground state's bands lie at or near their edges, and where its own levels pointed to a narrower gap. So a place that symmetry doesn't fix is usually taken from those bands, and is only rough.", "The change that spin–orbit coupling makes to the gap is from HSE06 made self-consistent with it.", "In our tests on 16 gaps under 4 eV, HSE06 with the coupling was 0.2 eV narrower than measured on average, and it can be 1 eV narrower in an ionic crystal.", "Coordinates of k are in the reciprocal axes of the conventional cell."], "values": {"band_gap_eV": 0.86, "gap_type": "indirect", "valence_top_at": "near k = (0, 0.17, 1.45)", "conduction_bottom_at": "Γ", "least_direct_gap_eV": 0.93, "least_direct_gap_at": "Γ", "band_gap_with_spin_orbit_eV": 0.7, "least_direct_gap_with_spin_orbit_eV": 0.76}, "measured": ["Measured on As2Se2Te (amorphous): optical gap 1.0 eV (298 K, glass; edge at 15% transmission, 0.178 cm thick (absorption about 8 cm-1), optical transmission).", "Measured on As2Se2Te (amorphous): optical gap 1.0 eV (298 K, photon energy where absorption coefficient is about 8 cm-1, optical transmission)."], "structure": {"cell": {"a": 3.866, "c": 28.67}, "sites": [["As", "3a", 0, 0, 0], ["As", "3a", 0, 0, 0.214], ["Te", "3a", 0, 0, 0.3909], ["Se", "3a", 0, 0, 0.6059], ["Se", "3a", 0, 0, 0.8313]], "relaxed_in": "r²SCAN+rVV10", "starting_structure": "a calculated one from the Alexandria database"}, "ground_state": {"method": "r²SCAN+rVV10", "program": "dft", "energy_above_hull_meV_per_atom": 21, "band_gap_eV": 0.65, "band_gap_with_spin_orbit_eV": 0.49, "magnetic_order": "none"}, "notes_on_the_results": {"on_the_method": {"known_error": "In our tests on 27 semiconductors to which it gave under 1 eV, HSE06 missed the measured gap by 0.2 eV on average."}}, "run_times": {"this_property": ["HSE06 single point with band energies, 2 runs (5 atoms): 13 s (49 k-points, bands at 2 k-points) and 15 s (121 k-points, bands at 7 k-points) on 16 vCPUs (AMD EPYC).", "HSE06+SOC single point with band energies (5 atoms, 49 k-points, bands at 2 k-points): 59 s on 16 vCPUs (AMD EPYC).", "Together these used 23 vCPU-minutes."]}}